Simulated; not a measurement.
{"formula": "Al2Mo3O12", "space_group": "Pbcn", "property": "relaxed structure and ground state", "method": {"name": "revPBE", "program": "dft", "in_general": "The crystal is relaxed with density functional theory in a plane-wave PAW code, using revPBE, a GGA functional, with spin. DFT starts from a learned potential's guess (PET-MAD or PET-OMat) where that lies near the starting structure, and from the starting structure too where the guess goes far. A few collinear magnetic orders are tried wherever a moment survives, and the relaxation keeps the starting symmetry unless such an order lowers it. All this is at 0 K, for perfectly ordered crystals, without zero-point energy, spin–orbit coupling, a Hubbard U or long-range dispersion forces."}, "values": {"volume_Å3_per_atom": 16.25, "density_g_per_cm3": 3.21, "formation_energy_eV_per_atom": -2.204, "band_gap_eV": 3.71, "least_direct_gap_eV": 3.74, "magnetic_order": "none"}, "structure": {"cell": {"a": 12.913, "b": 9.209, "c": 9.291}, "sites": [["Al", "8d", 0.1176, 0.2503, 0.0324], ["Mo", "4c", 0, 0.528, 0.25], ["Mo", "8d", 0.1445, 0.1083, 0.3864], ["O", "8d", 0.0242, 0.1848, 0.4375], ["O", "8d", 0.0698, 0.3604, 0.8713], ["O", "8d", 0.089, 0.4161, 0.1549], ["O", "8d", 0.1402, 0.0824, 0.914], ["O", "8d", 0.1628, 0.1444, 0.1999], ["O", "8d", 0.2451, 0.1856, 0.4925]], "relaxed_in": "revPBE", "starting_structure": "a measured one from the Crystallography Open Database", "before_relaxation": {"space_group": "P2_1/c", "cell": {"a": 15.425, "b": 9.044, "c": 15.38, "beta": 109}, "sites": [["Al", "4e", 0.05, 0.046, 0.177], ["Al", "4e", 0.179, 0.029, 0.562], ["Al", "4e", 0.313, 0.526, 0.432], ["Al", "4e", 0.42, 0.521, 0.811], ["Mo", "4e", 0.018, 0.745, 0.0154], ["Mo", "4e", 0.1318, 0.122, 0.7738], ["Mo", "4e", 0.2194, 0.626, 0.8663], ["Mo", "4e", 0.2563, 0.111, 0.113], ["Mo", "4e", 0.3805, 0.618, 0.2335], ["Mo", "4e", 0.4888, 0.247, 0.4923], ["O", "4e", 0.0095, 0.608, 0.5897], ["O", "4e", 0.0155, 0.68, 0.4064], ["O", "4e", 0.046, 0.501, 0.2805], ["O", "4e", 0.0737, 0.128, 0.5022], ["O", "4e", 0.0958, 0.19, 0.2648], ["O", "4e", 0.1197, 0.646, 0.0667], ["O", "4e", 0.1236, 0.599, 0.7616], ["O", "4e", 0.1482, 0.069, 0.1282], ["O", "4e", 0.1676, 0.083, 0.6779], ["O", "4e", 0.2013, 0.528, 0.9563], ["O", "4e", 0.2314, 0.105, 0.8707], ["O", "4e", 0.2307, 0.683, 0.3892], ["O", "4e", 0.2506, 0.208, 0.5708], ["O", "4e", 0.2727, 0.515, 0.5369], ["O", "4e", 0.2946, 0.57, 0.1326], ["O", "4e", 0.3225, 0.557, 0.8495], ["O", "4e", 0.3445, 0.098, 0.2175], ["O", "4e", 0.3562, 0.563, 0.3312], ["O", "4e", 0.397, 0.697, 0.7363], ["O", "4e", 0.4036, 0.115, 0.986], ["O", "4e", 0.4073, 0.673, 0.5047], ["O", "4e", 0.4471, 0.139, 0.3917], ["O", "4e", 0.4817, 0.52, 0.2317], ["O", "4e", 0.498, 0.642, 0.9096]]}}, "measured": ["The calculation began from the structure of COD 1530062 (Harrison et al., Journal of Solid State Chemistry, 1988)."], "notes_on_the_results": {"notes": ["Relaxed Al₂Mo₃O₁₂: space group Pbcn, 68 atoms in the primitive cell, 16.25 Å³ per atom, 3.21 g/cm³", "The crystal began in space group P2_1/c with 136 atoms in the primitive cell, and ended within 0.03 Å of this higher symmetry.", "Neighbours: Al has 6 O at 1.91 to 1.95 Å [AlO₆ octahedron]. Mo1 and Mo2 have 4 O at 1.77 to 1.78 Å [MoO₄ tetrahedron]. O1, O2, O3, O4, O5 and O6 have 1 Mo at 1.77 to 1.78 Å and 1 Al at 1.91 to 1.95 Å (Mo–O–Al 147 to 170°). The shortest Al–Mo distance is 3.56 Å.", "DFT ends in this structure from a learned potential's guess, which lay near the starting structure.", "Formation energy: −2.204 eV per atom, from fcc Al (space group Fm-3m), bcc Mo (space group Im-3m) and O₂ molecules.", "Magnetism: no moments survive from a start with parallel spins.", "Band gap (revPBE): 3.71 eV, indirect, from Γ to a point near k = (0, 0.42, 0). At their nearest, the two edges' k-points lie 0.28 Å⁻¹ apart. The least direct gap is 3.74 eV, at Γ. Here k is in the reciprocal axes of the conventional cell."]}, "run_times": {"this_calculation": ["The learned potential PET-MAD, first guess at the structure, which DFT may not use (136 atoms): 55 s on 4 vCPUs (AMD EPYC).", "revPBE single point, 3 runs: from 14 s (68 atoms, 8 k-points, spin-polarised) to 35 s (136 atoms, 9 k-points, spin-polarised) on 16 vCPUs, summing to 66 s.", "revPBE relaxation, 4 runs: from 9 s (68 atoms, 8 k-points, 2 steps) to 89 s (136 atoms, 9 k-points, 8 steps) on 16 vCPUs (AMD EPYC), summing to 3.8 min.", "revPBE single point with band energies, 3 runs (68 atoms, 8 k-points): from 10 s (bands at 7 k-points) to 44 s (bands at 48 k-points) on 16 vCPUs, summing to 70 s.", "Together these used 1.7 vCPU-hours."]}}